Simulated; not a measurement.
{"series": "Core levels of the products of the adsorption of ZrCl4 on amorphous SiO₂", "what_changes": "how the surface is ended", "about": "These values are gathered from the members' own records, and the series may have further members that aren't given here. A pair of members is compared in the methods that have both. The methods disagree on it if two put it in opposite orders, each by more than any stated margin, and it's otherwise too close to tell if one is within that margin. Signs are counted likewise. A percentage is null where the mean size is within the margin. Agreement between methods doesn't show that they're right.", "quantities": [{"quantity": "Zr 3d5/2 binding energy from the clean face's vacuum level, in eV", "methods_and_checks": ["Plane-wave PAW DFT in VASP 6.6.1, as the difference of total energies with and without a core hole, corrected on a surface for the hole's periodic images. Each functional takes the same structure, which r²SCAN+rVV10 in our DFT code relaxed, mostly from a learned potential's proposal. Each element's binding energies are tied to one measured line, so the functionals' agreement on their size shows little, and it's their changes between members that test them. The runs have a frozen core, and on our test molecules r²SCAN's 2p shifts of Al, Si, P and S were on average 6 to 7% larger than all-electron PySCF's, by up to 0.6 eV, and some metals' were off by as large a share or more. A small shift whose initial- and final-state parts nearly cancel can be off by a larger one. A member with unlike atoms of an element gives the sort that its note names. Unless the quantity names an element, that atom can be of another element from one member to the next, as the one that binds comes first. Outside metals each face has its own zero, its vacuum level, so a change of binding energy between faces includes that of their potentials, and spectra wouldn't show it as it stands. Members can differ in their site and coverage, and their own records have the known errors."], "members": [{"member": "amorphous SiO₂ with 4.1 Si–CH₃ per nm²", "note": "3d5/2 of Zr in Cl3Zr, bonded to 3 Cl, and to O of the surface; its sort is unchecked against measurements", "r²SCAN": 187.87, "HSE06": 187.89, "PBEsol": 187.46}, {"member": "dried amorphous SiO₂, with strained, exposed Si and 1.4 free OH per nm²", "note": "3d5/2 of Zr in Cl3Zr, bonded to 3 Cl, and to O of the surface; its sort is unchecked against measurements", "r²SCAN": 188.51, "HSE06": 188.53, "PBEsol": 188.1}], "agreement": {"margin": 0.1, "all methods": {"on_each_member's_sign": {"agree": 2, "disagree": 0}, "on_each_pair's_order": {"agree": 1, "disagree": 0}}, "HSE06 against r²SCAN": {"on_each_member's_sign": {"agree": 2, "disagree": 0}, "on_each_pair's_order": {"agree": 1, "disagree": 0}, "mean_difference": 0.02, "mean_absolute_difference_as_percent_of_the_mean_size": 0.0, "mean_absolute_difference_in_changes_between_members_as_percent_of_their_mean_size": 0.0}, "PBEsol against r²SCAN": {"on_each_member's_sign": {"agree": 2, "disagree": 0}, "on_each_pair's_order": {"agree": 1, "disagree": 0}, "mean_difference": -0.41, "mean_absolute_difference_as_percent_of_the_mean_size": 0.2, "mean_absolute_difference_in_changes_between_members_as_percent_of_their_mean_size": 0.0}}}, {"quantity": "shift from free ZrCl4's Zr bonded to 4 Cl, in eV", "methods_and_checks": ["Plane-wave PAW DFT in VASP 6.6.1, as the difference of total energies with and without a core hole, corrected on a surface for the hole's periodic images. Each functional takes the same structure, which r²SCAN+rVV10 in our DFT code relaxed, mostly from a learned potential's proposal. Each element's binding energies are tied to one measured line, so the functionals' agreement on their size shows little, and it's their changes between members that test them. The runs have a frozen core, and on our test molecules r²SCAN's 2p shifts of Al, Si, P and S were on average 6 to 7% larger than all-electron PySCF's, by up to 0.6 eV, and some metals' were off by as large a share or more. A small shift whose initial- and final-state parts nearly cancel can be off by a larger one. A member with unlike atoms of an element gives the sort that its note names. Unless the quantity names an element, that atom can be of another element from one member to the next, as the one that binds comes first. Outside metals each face has its own zero, its vacuum level, so a change of binding energy between faces includes that of their potentials, and spectra wouldn't show it as it stands. Members can differ in their site and coverage, and their own records have the known errors."], "members": [{"member": "amorphous SiO₂ with 4.1 Si–CH₃ per nm²", "note": "3d5/2 of Zr in Cl3Zr, bonded to 3 Cl, and to O of the surface; counted from free ZrCl4's Zr bonded to 4 Cl; its sort is unchecked against measurements", "r²SCAN": -1.48, "HSE06": -1.46, "PBEsol": -1.5}, {"member": "dried amorphous SiO₂, with strained, exposed Si and 1.4 free OH per nm²", "note": "3d5/2 of Zr in Cl3Zr, bonded to 3 Cl, and to O of the surface; counted from free ZrCl4's Zr bonded to 4 Cl; its sort is unchecked against measurements", "r²SCAN": -0.84, "HSE06": -0.82, "PBEsol": -0.86}], "agreement": {"margin": 0.1, "all methods": {"on_each_member's_sign": {"agree": 2, "disagree": 0}, "on_each_pair's_order": {"agree": 1, "disagree": 0}}, "HSE06 against r²SCAN": {"on_each_member's_sign": {"agree": 2, "disagree": 0}, "on_each_pair's_order": {"agree": 1, "disagree": 0}, "mean_difference": 0.02, "mean_absolute_difference_as_percent_of_the_mean_size": 1.7, "mean_absolute_difference_in_changes_between_members_as_percent_of_their_mean_size": 0.0}, "PBEsol against r²SCAN": {"on_each_member's_sign": {"agree": 2, "disagree": 0}, "on_each_pair's_order": {"agree": 1, "disagree": 0}, "mean_difference": -0.02, "mean_absolute_difference_as_percent_of_the_mean_size": 1.7, "mean_absolute_difference_in_changes_between_members_as_percent_of_their_mean_size": 0.0}}}, {"quantity": "Cl 2p3/2 binding energy from the clean face's vacuum level, in eV", "methods_and_checks": ["Plane-wave PAW DFT in VASP 6.6.1, as the difference of total energies with and without a core hole, corrected on a surface for the hole's periodic images. Each functional takes the same structure, which r²SCAN+rVV10 in our DFT code relaxed, mostly from a learned potential's proposal. Each element's binding energies are tied to one measured line, so the functionals' agreement on their size shows little, and it's their changes between members that test them. The runs have a frozen core, and on our test molecules r²SCAN's 2p shifts of Al, Si, P and S were on average 6 to 7% larger than all-electron PySCF's, by up to 0.6 eV, and some metals' were off by as large a share or more. A small shift whose initial- and final-state parts nearly cancel can be off by a larger one. A member with unlike atoms of an element gives the sort that its note names. Unless the quantity names an element, that atom can be of another element from one member to the next, as the one that binds comes first. Outside metals each face has its own zero, its vacuum level, so a change of binding energy between faces includes that of their potentials, and spectra wouldn't show it as it stands. Members can differ in their site and coverage, and their own records have the known errors."], "members": [{"member": "amorphous SiO₂ with 4.1 Si–CH₃ per nm²", "note": "2p3/2 of Cl, bonded to Si of the surface; its sort is unchecked against measurements", "r²SCAN": 204.7, "HSE06": 204.69, "PBEsol": 204.65}, {"member": "dried amorphous SiO₂, with strained, exposed Si and 1.4 free OH per nm²", "note": "2p3/2 of Cl, bonded to Si of the surface; its sort is unchecked against measurements", "r²SCAN": 206.0, "HSE06": 206.01, "PBEsol": 205.96}], "agreement": {"margin": 0.1, "all methods": {"on_each_member's_sign": {"agree": 2, "disagree": 0}, "on_each_pair's_order": {"agree": 1, "disagree": 0}}, "HSE06 against r²SCAN": {"on_each_member's_sign": {"agree": 2, "disagree": 0}, "on_each_pair's_order": {"agree": 1, "disagree": 0}, "mean_difference": 0.0, "mean_absolute_difference_as_percent_of_the_mean_size": 0.0, "mean_absolute_difference_in_changes_between_members_as_percent_of_their_mean_size": 1.5}, "PBEsol against r²SCAN": {"on_each_member's_sign": {"agree": 2, "disagree": 0}, "on_each_pair's_order": {"agree": 1, "disagree": 0}, "mean_difference": -0.045, "mean_absolute_difference_as_percent_of_the_mean_size": 0.0, "mean_absolute_difference_in_changes_between_members_as_percent_of_their_mean_size": 0.8}}}, {"quantity": "shift from free ZrCl4's Cl bonded to Zr, in eV", "methods_and_checks": ["Plane-wave PAW DFT in VASP 6.6.1, as the difference of total energies with and without a core hole, corrected on a surface for the hole's periodic images. Each functional takes the same structure, which r²SCAN+rVV10 in our DFT code relaxed, mostly from a learned potential's proposal. Each element's binding energies are tied to one measured line, so the functionals' agreement on their size shows little, and it's their changes between members that test them. The runs have a frozen core, and on our test molecules r²SCAN's 2p shifts of Al, Si, P and S were on average 6 to 7% larger than all-electron PySCF's, by up to 0.6 eV, and some metals' were off by as large a share or more. A small shift whose initial- and final-state parts nearly cancel can be off by a larger one. A member with unlike atoms of an element gives the sort that its note names. Unless the quantity names an element, that atom can be of another element from one member to the next, as the one that binds comes first. Outside metals each face has its own zero, its vacuum level, so a change of binding energy between faces includes that of their potentials, and spectra wouldn't show it as it stands. Members can differ in their site and coverage, and their own records have the known errors."], "members": [{"member": "amorphous SiO₂ with 4.1 Si–CH₃ per nm²", "note": "2p3/2 of Cl, bonded to Si of the surface; counted from free ZrCl4's Cl bonded to Zr; its sort is unchecked against measurements", "r²SCAN": -1.29, "HSE06": -1.34, "PBEsol": -1.36}, {"member": "dried amorphous SiO₂, with strained, exposed Si and 1.4 free OH per nm²", "note": "2p3/2 of Cl, bonded to Si of the surface; counted from free ZrCl4's Cl bonded to Zr; its sort is unchecked against measurements", "r²SCAN": 0.0, "HSE06": -0.01, "PBEsol": -0.05}], "agreement": {"margin": 0.1, "all methods": {"on_each_member's_sign": {"agree": 1, "disagree": 0, "too_close_to_tell": 1}, "on_each_pair's_order": {"agree": 1, "disagree": 0}}, "HSE06 against r²SCAN": {"on_each_member's_sign": {"agree": 1, "disagree": 0, "too_close_to_tell": 1}, "on_each_pair's_order": {"agree": 1, "disagree": 0}, "mean_difference": -0.03, "mean_absolute_difference_as_percent_of_the_mean_size": 4.7, "mean_absolute_difference_in_changes_between_members_as_percent_of_their_mean_size": 3.1}, "PBEsol against r²SCAN": {"on_each_member's_sign": {"agree": 1, "disagree": 0, "too_close_to_tell": 1}, "on_each_pair's_order": {"agree": 1, "disagree": 0}, "mean_difference": -0.06, "mean_absolute_difference_as_percent_of_the_mean_size": 9.3, "mean_absolute_difference_in_changes_between_members_as_percent_of_their_mean_size": 1.6}}}, {"quantity": "shift from the substrate's own line, of a surface atom that the species has changed, in eV", "methods_and_checks": ["Plane-wave PAW DFT in VASP 6.6.1, as the difference of total energies with and without a core hole, corrected on a surface for the hole's periodic images. Each functional takes the same structure, which r²SCAN+rVV10 in our DFT code relaxed, mostly from a learned potential's proposal. Each element's binding energies are tied to one measured line, so the functionals' agreement on their size shows little, and it's their changes between members that test them. The runs have a frozen core, and on our test molecules r²SCAN's 2p shifts of Al, Si, P and S were on average 6 to 7% larger than all-electron PySCF's, by up to 0.6 eV, and some metals' were off by as large a share or more. A small shift whose initial- and final-state parts nearly cancel can be off by a larger one. A member with unlike atoms of an element gives the sort that its note names. Unless the quantity names an element, that atom can be of another element from one member to the next, as the one that binds comes first. Outside metals each face has its own zero, its vacuum level, so a change of binding energy between faces includes that of their potentials, and spectra wouldn't show it as it stands. Members can differ in their site and coverage, and their own records have the known errors."], "members": [{"member": "amorphous SiO₂ with 4.1 Si–CH₃ per nm²", "note": "2p3/2 of surface Si bonded to 2 O and C, and to Cl of the species; its sort is unchecked against measurements", "r²SCAN": -0.5, "HSE06": -0.47, "PBEsol": -0.46}, {"member": "dried amorphous SiO₂, with strained, exposed Si and 1.4 free OH per nm²", "note": "2p3/2 of surface Si bonded to 3 O, and to Cl of the species; its sort is unchecked against measurements", "r²SCAN": 0.36, "HSE06": 0.38, "PBEsol": 0.34}], "agreement": {"margin": 0.1, "all methods": {"on_each_member's_sign": {"agree": 2, "disagree": 0}, "on_each_pair's_order": {"agree": 1, "disagree": 0}}, "HSE06 against r²SCAN": {"on_each_member's_sign": {"agree": 2, "disagree": 0}, "on_each_pair's_order": {"agree": 1, "disagree": 0}, "mean_difference": 0.025, "mean_absolute_difference_as_percent_of_the_mean_size": 5.8, "mean_absolute_difference_in_changes_between_members_as_percent_of_their_mean_size": 1.2}, "PBEsol against r²SCAN": {"on_each_member's_sign": {"agree": 2, "disagree": 0}, "on_each_pair's_order": {"agree": 1, "disagree": 0}, "mean_difference": 0.01, "mean_absolute_difference_as_percent_of_the_mean_size": 7.0, "mean_absolute_difference_in_changes_between_members_as_percent_of_their_mean_size": 7.0}}}]}